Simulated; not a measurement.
{"formula": "BAs", "space_group": "F-43m", "property": "a dopant's or impurity's charge states, levels and formation energy", "of": {"defect": "Cu on B's site"}, "series": ["Guests on B's site in BAs (F-43m)", "Cu on B's site in different crystals"], "results": {"r²SCAN": {"method": {"name": "r²SCAN supercell at one k-point, searched from several starting structures in PBEsol, corrected for its size, and set against HSE06's band edges, with the energies of the states that are stable or nearly so from a larger supercell of 128 atoms at four k-points", "program": "VASP 6.6.1 for the supercells and the alignment of the band edges, and our DFT code for the host's permittivities, gap in HSE06 and competing phases, with our own scripts for the search, the relaxations and the size correction", "known_error": "As it's run here, against 45 measured levels of 3d metals on a site (19 in Si or Ge), this method was 0.21 eV off on average, or 17% of the gap (101% at worst), and mostly too high, where guessing mid-gap is 24% off. Any that it didn't find in the gap (8) count as at its edge. That missed our pass mark, since it often mistook the change from one guest to another. As it's run here, 30 levels of 3d metals were 0.19 eV from measured ones on average, or 22% of their mean depth, and mostly too high. Any that it didn't find in the gap (1) count as at its edge. The tests of the method as it's run here weren't blind: the calculation, and our rules for which values count, were refined after results on those cases had been seen, though nothing was fitted to them. With earlier builds and no larger supercell, a blind test passed our mark on 28 levels of Ti to Cu, nearly all in tetrahedral semiconductors, whose depths were 0.18 eV from measured ones on average (21% of the mean depth), though both in gaps of over 3.5 eV were 0.8 eV too high. Localised holes have come out as much as 0.8 eV too deep, which for Zn in Ga₂O₃ was 108% of the measured depth. Formation energies were checked only for 8 interstitial 3d metals in Si, and were 0.43 eV (16%) from measured ones on average, and mostly too low.", "formation_energies": "They are VASP's, all lowered by 0.03 eV, which is our DFT code's difference from it on single points at a charge of −2, each with its own elements. That is because VASP's PAW files here are lighter."}, "values": {"host_band_gap_in_HSE06_eV": 1.83, "stable_charges": [0, -1, -2], "further_charges_may_be_stable": true, "transition_levels": [{"charges": "0/-1", "above_valence_band_eV": null, "below_conduction_band_eV": null}, {"charges": "-1/-2", "rests_on": "the carrier's orbital in the distorted cell without it, which avoids self-interaction", "above_valence_band_eV": 1.42, "below_conduction_band_eV": 0.41, "kind": "hole localised at the defect"}], "formation_energy_with_fermi_level_at_valence_band_top_eV": {"0": 2.25, "-1": 2.88, "-2": 4.3}, "formation_energy_with_fermi_level_in_mid_gap_eV": 1.97, "growth_for_these_energies": {"favours_the_defect": "most", "chemical_potentials_from_elements_at_0_K_eV": {"Cu": -0.09}, "in_equilibrium_with": ["the phases into which the crystal would decompose, in its place", "elemental As", "solid CuAs₁₀ (structure by analogy)", "solid B₆As from the Materials Project"]}, "unpaired_electrons": {"0": 0, "-1": 1, "-2": 0}}, "bader_charges": {"method": "Bader's partition of r²SCAN's density in our DFT code, on VASP's structures and spins, in units of e. They are usually much smaller than formal charges.", "by_the_cell's_charge": {"+1": {"guest": 0.12, "atom_that_it_replaces": 0.21, "nearest_neighbours": [{"element": "As", "count": 4, "mean_charge": -0.21, "in_the_perfect_crystal": -0.21}]}, "0": {"guest": 0.07, "atom_that_it_replaces": 0.21, "nearest_neighbours": [{"element": "As", "count": 4, "mean_charge": -0.21, "in_the_perfect_crystal": -0.21}]}, "−2": {"guest": 0.0, "atom_that_it_replaces": 0.21, "nearest_neighbours": [{"element": "As", "count": 4, "mean_charge": -0.23, "in_the_perfect_crystal": -0.21}]}}}, "second_code": {"method": "Our DFT code repeated the stable states in r²SCAN as single points on VASP's structures and spins, with its own PAW files and its own energies of the elements. It then searched each for a lower electronic state, with the spin free and the atoms held. The structures, the band edges, any change in a larger supercell and any hydrogen-like estimate are taken from the first calculation, so those aren't checked. For a localised carrier only the closed shell at its structure was repeated, since its energy is taken from that.", "levels_above_valence_band": {"(−1/−2)": {"VASP_eV": 1.42, "dft_eV": 1.41, "difference_as_percent_of_the_gap": -0.5}}, "formation_energy_from_the_elements_in_mid_gap": {"VASP_eV": 2.15, "dft_eV": 2.12, "difference_as_percent": -1.4}, "search_by_charge": {"+1": "It found no state more than 0.05 eV lower.", "0": "It found no state more than 0.05 eV lower.", "−2": "It found no state more than 0.05 eV lower."}}}, "HSE06": {"method": {"name": "HSE06 supercell at one k-point, with the atoms relaxed from where r²SCAN left them after a search in PBEsol, and corrected for its size, with r²SCAN's changes of energy in a larger supercell of 128 atoms at four k-points", "program": "Our DFT code, after the semilocal runs in VASP 6.6.1, with our own scripts for the search, the relaxations and the size correction", "known_error": "As it's run here, against 45 measured levels of 3d metals on a site (19 in Si or Ge), this method was 0.18 eV off on average, or 16% of the gap (101% at worst), where guessing mid-gap is 24% off. Any that it didn't find in the gap (7) count as at its edge. That missed our pass mark, since it often mistook the change from one guest to another. As it's run here, 30 levels of 3d metals were 0.18 eV from measured ones on average, or 21% of their mean depth. Any that it didn't find in the gap (5) count as at its edge. The tests of the method as it's run here weren't blind: the calculation, and our rules for which values count, were refined after results on those cases had been seen, though nothing was fitted to them. It usually binds a localised hole less deeply than the study in r²SCAN does."}, "values": {"host_band_gap_eV": 1.83, "stable_charges": [1, 0, -1, -2], "transition_levels": [{"charges": "+1/0", "below_conduction_band_eV": 1.69}, {"charges": "0/-1", "above_valence_band_eV": 0.55, "below_conduction_band_eV": 1.28}, {"charges": "-1/-2", "above_valence_band_eV": 1.21, "below_conduction_band_eV": 0.62}]}}, "DD-RSH-CAM": {"method": {"name": "DD-RSH-CAM supercell at one k-point, with the atoms relaxed from where r²SCAN left them after a search in PBEsol, and corrected for its size, with r²SCAN's changes of energy in a larger supercell of 128 atoms at four k-points", "program": "Our DFT code, after the semilocal runs in VASP 6.6.1, with our own scripts for the search, the relaxations and the size correction", "known_error": "As it's run here, against 42 measured levels of 3d metals on a site (19 in Si or Ge), this method was 0.23 eV off on average, or 19% of the gap (89% at worst), where guessing mid-gap is 24% off. Any that it didn't find in the gap (7) count as at its edge. That missed our pass mark, since it often mistook the change from one guest to another. It gave no value for 3 more. As it's run here, 27 levels of 3d metals were 0.44 eV from measured ones on average, or 51% of their mean depth. We count that as a miss. Any that it didn't find in the gap (7) count as at its edge. It gave no value for 3 more, which may be the harder ones. The tests of the method as it's run here weren't blind: the calculation, and our rules for which values count, were refined after results on those cases had been seen, though nothing was fitted to them. Localised holes have come out over 1 eV too deep, which for Li in MgO is over 150% of the measured depth."}, "values": {"host_band_gap_eV": 1.79, "stable_charges": [1, 0, -1, -2], "transition_levels": [{"charges": "+1/0", "above_valence_band_eV": 0.22, "below_conduction_band_eV": 1.57}, {"charges": "0/-1", "above_valence_band_eV": 0.61, "below_conduction_band_eV": 1.19}, {"charges": "-1/-2", "above_valence_band_eV": 1.25, "below_conduction_band_eV": 0.54}]}}}, "formation_energy_from_the_elements_in_mid_gap": {"about": "The guest comes from its element at 0 K, and any atom that it replaces returns to its own, so no compound limits their chemical potentials. The Fermi level is in the middle of HSE06's gap, and each method has its own lowest charge there. The elements have r²SCAN's structures and magnetic orders in each method, but for weak moments and moves worth under 0.05 eV, and any change that r²SCAN found in a larger supercell is added in each. Unless it's noted otherwise, the r²SCAN and rev-vdW-DF2 values are VASP's, shifted by our DFT code's difference from it on single points in r²SCAN. The HSE06 value comes from the same code and supercells as its levels, with no dispersion forces. The rev-vdW-DF2 value comes from single points in VASP on r²SCAN's structures and spins, at each charge within 0.5 eV of the lowest in r²SCAN. HSE06's and rev-vdW-DF2's formation energies haven't been checked against measurements.", "r²SCAN": {"program": "VASP, shifted towards our DFT code", "charge": -1, "energy_eV": 2.12}, "HSE06": {"program": "our DFT code", "charge": -1, "energy_eV": 2.35, "by_charge_with_fermi_level_at_valence_band_top_eV": {"+1": 2.58, "0": 2.72, "−1": 3.27, "−2": 4.48}}, "rev-vdW-DF2": {"no_value": "In r²SCAN the state in mid-gap has a localised carrier that this functional isn't expected to hold, so it wasn't run."}, "agreement": {"on_the_sign": "they agree", "spread_eV": 0.23, "spread_as_percent_of_the_mean_size": 10}}, "explaining_quantities": {"about": "These are for the first supercell, and the charges that came out stable, except those whose energy is only an estimate. Each functional relaxes from the last one's structure, and stops once it's predicted to gain under 8 meV more (16 in r²SCAN, after its first step), so distances may be a few hundredths of an Å off its own minimum, or still the last one's. One k-point can split bonds that should be equal, by as much as 6% for a soft centre in a narrow gap, and so a splitting of that size doesn't show a real distortion. A guest's move off its site may be false too. Orbitals are Kohn–Sham ones at the supercell's one k-point, which misses the band edges, and count from that functional's own valence-band top with no correction for the cell's charge, so they aren't transition levels. The nearest atoms needn't all be bonded.", "host_band_edges_on_r²SCAN's_structure_with_the_mean_potentials_aligned": {"r²SCAN": {"valence_band_top_eV": 0.0, "conduction_band_bottom_eV": 1.37}, "HSE06": {"valence_band_top_eV": -0.3, "conduction_band_bottom_eV": 1.52}}, "host_static_permittivity_in_r²SCAN_principal_values": [9.4, 9.4, 9.4], "r²SCAN": {"moments_and_shares": "within VASP's atomic spheres", "nearest_atoms_of_the_replaced_atom_Å": {"As": [2.07, 2.07, 2.08, 2.08]}, "by_charge": {"+1": {"is_settled": false, "no_atom_moved_in_this_functional": true, "nearest_atoms_Å": {"As": [2.21, 2.21, 2.27, 2.27]}, "guest_off_its_site_Å": 0.06, "largest_move_of_a_host_atom_Å": 0.18, "the_cell's_moment_μB": 1, "moment_on_the_guest_μB": 0.18, "highest_filled_orbital": {"eV": -0.25, "percent_on_the_guest": 23}, "lowest_empty_orbital": {"eV": 0.02, "percent_on_the_guest": 26}}, "0": {"no_atom_moved_in_this_functional": true, "nearest_atoms_Å": {"As": [2.18, 2.18, 2.24, 2.24]}, "guest_off_its_site_Å": 0.06, "largest_move_of_a_host_atom_Å": 0.16, "the_cell's_moment_μB": 0, "highest_filled_orbital": {"eV": -0.06, "percent_on_the_guest": 27}, "lowest_empty_orbital": {"eV": 0.55, "percent_on_the_guest": 20}}, "-1": {"nearest_atoms_Å": {"As": [2.19, 2.19, 2.21, 2.22]}, "guest_off_its_site_Å": 0.07, "largest_move_of_a_host_atom_Å": 0.15, "percent_of_the_trapped_carrier_on_the_guest": 30}, "-2": {"no_atom_moved_in_this_functional": true, "nearest_atoms_Å": {"As": [2.18, 2.18, 2.18, 2.18]}, "guest_off_its_site_Å": 0.02, "largest_move_of_a_host_atom_Å": 0.11, "the_cell's_moment_μB": 0, "highest_filled_orbital": {"eV": 0.76, "percent_on_the_guest": 29}, "lowest_empty_orbital": {"eV": 2.03, "percent_on_the_guest": 1}}}}, "HSE06": {"moments_and_shares": "Hirshfeld's and Voronoi's, in our DFT code", "nearest_atoms_of_the_replaced_atom_Å": {"As": [2.07, 2.07, 2.08, 2.08]}, "by_charge": {"+1": {"nearest_atoms_Å": {"As": [2.23, 2.23, 2.31, 2.31]}, "guest_off_its_site_Å": 0.07, "largest_move_of_a_host_atom_Å": 0.2, "the_cell's_moment_μB": 1, "moment_on_the_guest_μB": 0.21, "highest_filled_orbital": {"eV": -0.26, "percent_on_the_guest": 17}, "lowest_empty_orbital": {"eV": 0.51, "percent_on_the_guest": 20}}, "0": {"nearest_atoms_Å": {"As": [2.21, 2.21, 2.26, 2.26]}, "guest_off_its_site_Å": 0.05, "largest_move_of_a_host_atom_Å": 0.19, "the_cell's_moment_μB": 0, "highest_filled_orbital": {"eV": -0.11, "percent_on_the_guest": 19}, "lowest_empty_orbital": {"eV": 0.95, "percent_on_the_guest": 16}}, "-1": {"nearest_atoms_Å": {"As": [2.2, 2.2, 2.23, 2.23]}, "guest_off_its_site_Å": 0.05, "largest_move_of_a_host_atom_Å": 0.16, "the_cell's_moment_μB": 1, "moment_on_the_guest_μB": 0.21, "highest_filled_orbital": {"eV": 0.34, "percent_on_the_guest": 14}, "lowest_empty_orbital": {"eV": 1.26, "percent_on_the_guest": 22}}, "-2": {"nearest_atoms_Å": {"As": [2.19, 2.19, 2.19, 2.19]}, "guest_off_its_site_Å": 0.01, "largest_move_of_a_host_atom_Å": 0.12, "the_cell's_moment_μB": 0, "highest_filled_orbital": {"eV": 0.65, "percent_on_the_guest": 20}, "lowest_empty_orbital": {"eV": 2.51, "percent_on_the_guest": 1}}}}, "DD-RSH-CAM": {"moments_and_shares": "Hirshfeld's and Voronoi's, in our DFT code", "nearest_atoms_of_the_replaced_atom_Å": {"As": [2.07, 2.07, 2.08, 2.08]}, "by_charge": {"+1": {"nearest_atoms_Å": {"As": [2.23, 2.23]}, "guest_off_its_site_Å": 0.06, "largest_move_of_a_host_atom_Å": 0.2, "the_cell's_moment_μB": 1, "moment_on_the_guest_μB": 0.19, "highest_filled_orbital": {"eV": -0.25, "percent_on_the_guest": 16}, "lowest_empty_orbital": {"eV": 0.6, "percent_on_the_guest": 19}}, "0": {"nearest_atoms_Å": {"As": [2.22, 2.22, 2.27, 2.27]}, "guest_off_its_site_Å": 0.04, "largest_move_of_a_host_atom_Å": 0.2, "the_cell's_moment_μB": 0, "highest_filled_orbital": {"eV": -0.06, "percent_on_the_guest": 17}, "lowest_empty_orbital": {"eV": 1.07, "percent_on_the_guest": 15}}, "-1": {"nearest_atoms_Å": {"As": [2.21, 2.21, 2.24, 2.24]}, "guest_off_its_site_Å": 0.04, "largest_move_of_a_host_atom_Å": 0.16, "the_cell's_moment_μB": 1, "moment_on_the_guest_μB": 0.21, "highest_filled_orbital": {"eV": 0.34, "percent_on_the_guest": 12}, "lowest_empty_orbital": {"eV": 1.38, "percent_on_the_guest": 20}}, "-2": {"nearest_atoms_Å": {"As": [2.2, 2.2, 2.2, 2.2]}, "guest_off_its_site_Å": 0.01, "the_cell's_moment_μB": 0, "highest_filled_orbital": {"eV": 0.65, "percent_on_the_guest": 17}, "lowest_empty_orbital": {"eV": 2.46, "percent_on_the_guest": 1}}}}}, "structure": {"host": {"relaxed_in": "r²SCAN", "relaxed_by": "our DFT code", "cell": {"a": 4.784}, "sites": [["B", "4a", 0, 0, 0], ["As", "4c", 0.25, 0.25, 0.25]], "starting_structure": "a measured one from the Crystallography Open Database"}, "defect_in_r²SCAN": {"supercell_vectors_Å": [[-7.177, 0.0, 7.177], [0.0, 7.177, 7.177], [-7.177, 7.177, 0.0]], "the_16_nearest_atoms_from_the_guest_by_charge_Å": {"+1, not settled": [["As", -1.31, 1.32, -1.19], ["As", 1.31, -1.32, -1.19], ["As", 1.27, 1.28, 1.37], ["As", -1.27, -1.28, 1.37], ["B", 2.4, 0.0, -2.35], ["B", -2.41, 0.0, -2.35], ["B", 0.01, -2.41, -2.35], ["B", -0.01, 2.41, -2.35], ["B", 2.39, 2.39, 0.02], ["B", -2.39, -2.39, 0.02], ["B", -2.42, 2.42, 0.06], ["B", 2.42, -2.42, 0.06], ["B", 2.4, -0.02, 2.45], ["B", -2.4, 0.01, 2.45], ["B", -0.01, 2.4, 2.46], ["B", 0.01, -2.41, 2.46]], "0": [["As", 1.28, -1.29, -1.21], ["As", -1.28, 1.29, -1.22], ["As", -1.24, -1.25, 1.39], ["As", 1.24, 1.25, 1.39], ["B", -2.36, -2.37, 0.03], ["B", 2.37, 2.37, 0.03], ["B", -2.41, 0.02, -2.37], ["B", 0.02, -2.41, -2.37], ["B", 2.41, -0.02, -2.37], ["B", -0.02, 2.41, -2.37], ["B", -2.41, 2.41, 0.03], ["B", 2.41, -2.41, 0.03], ["B", -2.4, 0.01, 2.47], ["B", 2.4, -0.01, 2.47], ["B", 0.0, 2.41, 2.47], ["B", 0.01, -2.41, 2.47]], "-1": [["As", 1.28, -1.29, -1.22], ["As", -1.28, 1.28, -1.22], ["As", 1.24, 1.24, 1.35], ["As", -1.24, -1.25, 1.35], ["B", 2.41, -0.03, -2.36], ["B", -0.03, 2.41, -2.35], ["B", 0.02, -2.41, -2.35], ["B", -2.42, 0.02, -2.36], ["B", 2.38, 2.39, 0.07], ["B", -2.39, -2.39, 0.06], ["B", 2.4, -2.41, 0.04], ["B", -2.41, 2.4, 0.04], ["B", 2.4, 0.01, 2.48], ["B", 0.0, 2.4, 2.48], ["B", -2.4, -0.01, 2.47], ["B", -0.01, -2.41, 2.47]], "-2": [["As", 1.26, -1.26, -1.25], ["As", -1.26, 1.26, -1.25], ["As", -1.26, -1.26, 1.26], ["As", 1.26, 1.26, 1.26], ["B", -2.4, 2.4, -0.02], ["B", 0.03, -2.41, -2.39], ["B", -0.03, 2.41, -2.39], ["B", 2.4, -2.4, -0.02], ["B", -2.41, 0.03, -2.39], ["B", 2.41, -0.03, -2.39], ["B", -0.03, -2.4, 2.42], ["B", 0.03, 2.4, 2.42], ["B", -2.4, -0.03, 2.42], ["B", 2.4, 0.03, 2.42], ["B", -2.41, -2.42, 0.05], ["B", 2.41, 2.42, 0.05]]}}}, "notes": {"on all the methods": ["Charges from +2 to −4 were calculated, in a supercell of 54 atoms whose images lie 10.1 Å apart. There, at one mean-value k-point, away from Γ, VASP relaxed 50 defect structures with PBEsol, and then, with r²SCAN, the best at each charge that the defect held. A relaxation stops, often at its first step in the second functional, once it is predicted to gain under 4 meV more in the first or 8 meV in the second (16 after its first step), and that gain is counted. One that runs out of steps may have up to 50 meV left. The size correction (after Kumagai and Oba) uses a static permittivity of 9.4. Of the structures in PBEsol, 28 began from random distortions, at charges of +2, +1, 0, −1 and −2. Where PBEsol left other forms near the best there, the lowest few were relaxed in r²SCAN too. That stage found no clearly lower state that is counted.", "Only the nearest neighbours are listed, so longer bonds may be left out.", "Every value leaves out spin–orbit coupling, which in r²SCAN narrows the host's gap by 0.07 eV (5%).", "The host was relaxed with its symmetry kept. On a coarser k-mesh that both codes took, VASP's gap with the supercell's PAW files differs from our DFT code's in HSE06 by +0.004 eV (+0.2%), and in DD-RSH-CAM by +0.047 eV (+2.6%). The conduction-band bottom is set by our DFT code's gap, so depths below it from VASP's cells would change by as much against VASP's own.", "DD-RSH-CAM's share of exact exchange comes from the electronic permittivity in r²SCAN, and wasn't made self-consistent. Fitted to the screening in the random-phase approximation on r²SCAN's bands, its inverse range is 1.37 Å⁻¹.", "The search can still miss a lower structure. In 91 settled defects of a random sample, twelve further random starting structures at each charge that they held lowered the least energy at some Fermi level by over 0.1 eV in 11, in r²SCAN's first supercell. The median of those falls was 0.4 eV (17% of the gap), and the largest 1.9 eV. Counting unstable charges too, 27 of 424 states fell by over 0.1 eV. This record's values include no such further random structures.", "To scale any error here, 0.1 eV is 5.5% of this crystal's gap in HSE06. The tests and other runs of ours that the methods' notes cite mostly used earlier builds of the programs."], "on r²SCAN": ["Aligned by the mean electrostatic potential, HSE06's valence-band top lies 0.30 eV below r²SCAN's, and its conduction-band bottom 0.15 eV above r²SCAN's, whose gap is 1.37 eV with the supercell's settings. Unless it is said below, a deep level stays put while those edges move, so its depth changes by that edge's shift.", "With r²SCAN, VASP also relaxed the states that are stable or nearly so in a larger supercell, of 128 atoms whose images lie 13.5 Å apart, and corrected them likewise. That changed their energies by +0.09 eV at +1, +0.24 eV at 0, +0.02 eV at −1, +0.01 eV at −1 with the hole trapped and −0.27 eV at −2. In that cell they and the perfect crystal were last relaxed with four k-points in place of one, which by itself changed their energies by up to 0.14 eV, except that a state with a trapped or a widely spread carrier kept one, and takes that change from a state without it. The results include those changes, while the structures and the relaxation that follows a capture are the first cell's. Any other charge takes the change of the nearest one that was repeated without a trapped carrier. Counting from the valence-band top, the first cell alone gave (+1/0) at 0.09 eV; (0/−1) unsettled at 0.87 eV; (−1/−2) at 1.69 eV. Not all of that is settled. A still larger cell might move (+1/0) and (−1/−2) by up to as much again, either way.", "The level (0/−1) isn't settled, since if the localised hole comes out too deep, it comes out too near the valence band. The crossing (0/−2) doesn't depend on that, and lies 1.03 eV above the valence-band top. At the level (−1/−2) the hole is localised on and around one Cu (one with 4 As neighbours). Its energy is taken from the orbital that it empties, in the distorted cell with that orbital filled, since r²SCAN would spread it out, and moves with the valence-band top from r²SCAN to HSE06.", "At a charge of −2, it has 4 As at 2.18 Å, where B had 4 As at 2.07 Å. At a charge of 0, it has 4 As at 2.18 to 2.24 Å, where B had 4 As at 2.07 Å. At a charge of +1, with one unpaired electron, it has 4 As at 2.21 to 2.27 Å, where B had 4 As at 2.07 Å. At a charge of −1 the defect has the localised hole. 30% of its orbital is on one Cu, with 28% in all on two As nearby. The Cu's 4 bonds to As, of 2.18 Å, lengthen by between 0.01 and 0.04 Å.", "These energies put the crystal 23 meV per atom above its competing phases of other formulas, which is within the functional's error, so it is taken as level with them, which narrows the chemical potentials' range or fixes them.", "The following capture's numbers are only for information, and aren't settled, since the carrier is loosely trapped, and in an earlier test in GaN such a one's emission came out 0.8 eV too low, or 23% of its gap. At a charge of −1 the defect can capture an electron from the conduction-band bottom, which frees 0.41 eV. The atoms then move, by 1.0 amu^½ Å in mass-weighted distance, and give 0.14 eV to phonons, so the emission peaks at 0.27 eV. By the forces that set off that motion, the phonons' mean energy is 62 meV, and so the Huang–Rhys factor is 2.3. That makes the band 0.22 eV wide at half its height in the cold, and 0.24 eV at 300 K. The two states' parabolas cross 0.13 eV up, which is the classical barrier to capture without light. Any error in HSE06's gap passes into these energies.", "Where Cu has a partly filled d or f shell, its levels are less sure, since r²SCAN misplaces such a shell.", "The energy at a charge of +1 turns on whether one of its orbitals shifts with a band edge from r²SCAN to HSE06, so neither that nor its levels are settled. Whether a charge more positive than 0 is stable isn't known, since that turns on an energy that this method can't give.", "These numbers aren't settled, and are only for information. With the Fermi level at the valence-band top, the formation energy came out at 2.41 eV at a charge of +2 and 2.00 eV at +1. Counted from the valence-band top, the runs put the level (+1/0) at 0.25 eV and the level (0/−1) at 0.64 eV.", "In GaN, two holes that spread as far over their neighbours as this one still came out about 0.2 eV too deep, or 6% of its gap, in the larger supercell.", "The chemical potentials rest on energies at 0 K in r²SCAN, by our DFT code, of the elements, the host and any competing phases, each relaxed within its symmetry and searched for lower magnetic states in small cells. Those phases were picked from lists of known and predicted crystals by earlier calculations and learned potentials' estimates, so one may have been missed. Unmeasured cells that seem to be only the host with a little of the guest weren't counted.", "The potentials depend on a compound of which our lists have no measured structure. If it isn't really so stable, the defect would usually cost less."], "on HSE06": ["Our DFT code then relaxed the perfect cell and seven of the defect's structures in HSE06, on the same lattice. The perfect cell's atoms hardly moved. The valence-band top is the perfect cell's highest level, moved by HSE06's step from its k-point to the true top, and the gap of 1.8 eV is HSE06's by our DFT code.", "At each structure's end our DFT code searched for a lower electronic state, with the net spin free. The atoms were held in that search, so it can miss a state that is lower only once they have moved. For the states that count it found none more than 0.03 eV lower.", "With r²SCAN, VASP also relaxed the states that are stable or nearly so in a larger supercell, of 128 atoms whose images lie 13.5 Å apart, and corrected them likewise. That changed their energies by +0.09 eV at +1, +0.24 eV at 0, +0.01 eV at −1 and −0.27 eV at −2. In that cell they and the perfect crystal were last relaxed with four k-points in place of one, which by itself changed their energies by up to 0.14 eV, except that a state with a trapped or a widely spread carrier kept one, and takes that change from a state without it. HSE06 wasn't run in that cell, and its energies at those charges are given the same changes. A still larger cell might move a level by up to as much again, either way. Any other charge takes the change of the nearest one that was repeated without a trapped carrier. Where its own hole is spread and not trapped, that state takes the change of the one without it.", "As the Fermi level rises through the gap, the defect's charge goes from +1 to 0, then −1, then −2. (+1/0) lies 0.14 eV above the valence-band top and 1.69 eV below the conduction-band bottom. (0/−1) lies 0.55 eV above the valence-band top and 1.28 eV below the conduction-band bottom. (−1/−2) lies 1.21 eV above the valence-band top and 0.62 eV below the conduction-band bottom.", "Counting from the valence-band top, the study from r²SCAN's energies, in the same gap, has (+1/0) at 0.25 eV; (0/−1) unsettled at 0.63 eV; (−1/−2) at 1.42 eV. That study's energy at a charge of −1 isn't plain r²SCAN's, whose self-interaction tends to spread a carrier. The trapped hole's energy is taken from its orbital, as calculated in the same structure without that carrier. Not all of that study's levels are settled.", "At a charge of −2, it has 4 As at 2.19 Å, where B had 4 As at 2.07 Å. At a charge of −1, with one unpaired electron and 55% of the atoms' spin on one Cu and two As, it has 4 As at 2.20 to 2.23 Å, where B had 4 As at 2.07 Å. At a charge of 0, it has 4 As at 2.21 to 2.26 Å, where B had 4 As at 2.07 Å. At a charge of +1, with one unpaired electron and 62% of the atoms' spin on one Cu and four As, it has 4 As at 2.23 to 2.31 Å, where B had 4 As at 2.07 Å.", "The defect's own relaxation in HSE06 gained 0.02 eV at +2, 0.02 eV at +1, 0.01 eV at 0, 0.01 eV at −1 and 0.00 eV at −2. With self-interaction taken out, the study in r²SCAN traps a hole 1.42 eV from the valence-band top, at a charge of −1. Methods can differ by half an eV or more on such a carrier, even on one structure.", "At a charge of −1 the defect can capture an electron from the conduction-band bottom, which frees 0.62 eV. The atoms then move, by 1.0 amu^½ Å in mass-weighted distance, and give 0.18 eV to phonons, so the emission peaks at 0.44 eV. By the forces that set off that motion, the phonons' mean energy is 60 meV, and so the Huang–Rhys factor is 3.0. That makes the band 0.24 eV wide at half its height in the cold, and 0.27 eV at 300 K. The two states' parabolas cross 0.28 eV up, which is the classical barrier to capture without light. Any error in HSE06's gap passes into these energies. Stiff modes rule the phonons' mean energy, so the Huang–Rhys factor is a lower bound. This isn't the light of a transition within Cu's own d or f shells, which wasn't calculated. This hybrid's light, as it's calculated here, wasn't checked against measurement. This capture's relaxation rests on one k-point in the first supercell, and has no usable check on more. ", "Where Cu has a partly filled d or f shell, its levels are less sure, since its starting structures and spins come from semilocal functionals, and a hybrid too can misplace such a shell."], "on DD-RSH-CAM": ["Our DFT code then relaxed the perfect cell and seven of the defect's structures in DD-RSH-CAM, on the same lattice. The perfect cell's atoms hardly moved. The valence-band top is the perfect cell's highest level, moved by DD-RSH-CAM's step from its k-point to the true top, and the gap of 1.8 eV is DD-RSH-CAM's by our DFT code. DD-RSH-CAM's share of exact exchange falls from 100% at short range to 11% at long range, which is the inverse of the crystal's electronic permittivity, and is half way between at 0.3 Å.", "At each structure's end our DFT code searched for a lower electronic state, with the net spin free. The atoms were held in that search, so it can miss a state that is lower only once they have moved. For the states that count it found none more than 0.03 eV lower.", "With r²SCAN, VASP also relaxed the states that are stable or nearly so in a larger supercell, of 128 atoms whose images lie 13.5 Å apart, and corrected them likewise. That changed their energies by +0.09 eV at +1, +0.24 eV at 0, +0.01 eV at −1 and −0.27 eV at −2. In that cell they and the perfect crystal were last relaxed with four k-points in place of one, which by itself changed their energies by up to 0.14 eV, except that a state with a trapped or a widely spread carrier kept one, and takes that change from a state without it. DD-RSH-CAM wasn't run in that cell, and its energies at those charges are given the same changes. A still larger cell might move a level by up to as much again, either way. Any other charge takes the change of the nearest one that was repeated without a trapped carrier. Where its own hole is spread and not trapped, that state takes the change of the one without it.", "Counting from the valence-band top, the study from r²SCAN's energies, in HSE06's gap of 1.8 eV, has (+1/0) at 0.25 eV; (0/−1) unsettled at 0.63 eV; (−1/−2) at 1.42 eV. That puts (+1/0) 1.58 eV and (−1/−2) 0.41 eV below HSE06's conduction-band bottom. That study's energy at a charge of −1 isn't plain r²SCAN's, whose self-interaction tends to spread a carrier. The trapped hole's energy is taken from its orbital, as calculated in the same structure without that carrier. Not all of that study's levels are settled.", "At a charge of −2, it has 4 As at 2.20 Å, where B had 4 As at 2.07 Å. At a charge of −1, with one unpaired electron and 56% of the atoms' spin on one Cu and two As, it has 4 As at 2.21 to 2.24 Å, where B had 4 As at 2.07 Å. At a charge of 0, it has 4 As at 2.22 to 2.27 Å, where B had 4 As at 2.07 Å. At a charge of +1, with one unpaired electron and 62% of the atoms' spin on one Cu and four As, it has 4 As at 2.23 to 2.30 Å, where B had 4 As at 2.07 Å.", "The defect's own relaxation in DD-RSH-CAM gained 0.04 eV at +2, 0.03 eV at +1, 0.02 eV at 0, 0.01 eV at −1 and 0.01 eV at −2. With self-interaction taken out, the study in r²SCAN traps a hole 1.42 eV from the valence-band top, at a charge of −1. Methods can differ by half an eV or more on such a carrier, even on one structure.", "By the forces that set off that motion, the phonons' mean energy is 65 meV, and so the Huang–Rhys factor is 2.3. That makes the band 0.23 eV wide at half its height in the cold, and 0.25 eV at 300 K. The two states' parabolas cross 1.8 eV up, which is the classical barrier to capture without light. Any error in DD-RSH-CAM's gap passes into these energies. Stiff modes rule the phonons' mean energy, so the Huang–Rhys factor is a lower bound. This isn't the light of a transition within Cu's own d or f shells, which wasn't calculated. This hybrid's light, as it's calculated here, wasn't checked against measurement. This capture's relaxation rests on one k-point in the first supercell, and has no usable check on more. ", "Where Cu has a partly filled d or f shell, its levels are less sure, since its starting structures and spins come from semilocal functionals, and a hybrid too can misplace such a shell."]}, "run_times": ["HSE06 single point, with a search for lower states, in our DFT code (54 atoms): 106 s on 8 vCPUs (AMD EPYC).", "HSE06 relaxation, with a search for lower states, in our DFT code, 8 runs (54 atoms): 50 to 644 s each on 8 vCPUs (AMD EPYC).", "HSE06 band edges of the host in our DFT code (2 atoms): 7 s on 16 vCPUs (AMD EPYC).", "DD-RSH-CAM single point, with a search for lower states, in our DFT code (54 atoms): 122 s on 8 vCPUs (AMD EPYC).", "DD-RSH-CAM relaxation, with a search for lower states, in our DFT code, 8 runs (54 atoms): 62 to 854 s each on 8 vCPUs (AMD EPYC).", "DD-RSH-CAM band edges of the host in our DFT code (2 atoms): 8 s on 16 vCPUs (AMD EPYC).", "HSE06 single point, with a search for lower states, in our DFT code (54 atoms): 9 s on one H200.", "DD-RSH-CAM single point, with a search for lower states, in our DFT code (54 atoms): 26 s on one H200.", "HSE06 single point of a reference in our DFT code, 2 runs (1 to 12 atoms): 14 to 17 s each on 8 vCPUs (AMD EPYC).", "r²SCAN single point, with a search for lower states, in our DFT code, 5 runs (54 atoms): 23 to 40 s each on 8 vCPUs (AMD EPYC).", "r²SCAN single point of a reference in our DFT code, 2 runs (1 to 12 atoms): 4 s each on 8 vCPUs (AMD EPYC)."]}